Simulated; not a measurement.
{"formula": "CaMnAmTiO6", "space_group": "Pc", "property": "electric field gradients and quadrupole couplings", "method": {"name": "r²SCAN+U (U = 1.7 eV on Mn and 1.4 eV on Ti)", "program": "dft", "known_error": "In our tests on 74 crystals, none a known magnet or with a U, 83 quadrupole couplings lay typically 10% from the measured ones, but small ones can be far off, and in four salts with nearly degenerate d orbitals Fe's Mössbauer splittings were mostly 1.6 to 3 times too large."}, "notes": ["The gradients are for atoms at rest. Vzz is the tensor's principal value of largest size. A coupling is the size of eQVzz/h, for the isotope's tabulated quadrupole moment Q (Stone, IAEA, INDC(NDS)-0833, 2021). A site's number counts its element's sites in the structure's order.", "Spin–orbit coupling is left out, which can move the gradients at and beside Am. In our tests it moved some heavy elements' by next to nothing, and Bi's in Bi₂Se₃ by over half.", "The gradients are those of the magnetic state, whose order, uneven filling of the orbitals or slight distortion can give a site a gradient or an asymmetry that the structure's symmetry forbids. Where it makes a site's atoms differ, the largest is given. An NQR line leaves out the hyperfine field of that order, which would split it.", "The remaining notes are on the crystal's structure and ground state.", "Nearly all the compounds of Am from which the hull is built are copies of like elements' compounds, so a missing competing phase is likelier than usual.", "A partly filled 5f shell has several states in r²SCAN, and a calculation can end in one that is up to 0.1 eV per atom above the lowest, with another gap and another ranking of the magnetic orders. In our tests against measurement, r²SCAN bound trivalent americium too weakly, by about 0.8 eV for each Am atom, and tetravalent by 0.4. So it can make americium divalent where it really isn't.", "The ground state's moments on americium are the spins alone, without the orbital moments that spin–orbit coupling brings. In trivalent americium, the usual kind, the orbital moment cancels the spin, so americium may really have no moment.", "r²SCAN puts the filled 5f levels of americium too high and the empty ones too low, so the real gap may be much wider than r²SCAN's, as it was by 1.5 to 2 eV in our tests of three dioxides.", "With spin–orbit coupling a gap in r²SCAN+U is usually too narrow, so it needn't be nearer the real one than the gap without.", "r²SCAN+U can choose the wrong magnetic order, or give one to a crystal that really has none."], "caution": "Some of these results are doubtful; see the notes after them.", "structure": {"cell": {"a": 5.443, "b": 5.619, "c": 9.247, "beta": 125.53}, "sites": [["Ca", "2a", 0, 0.1984, 0], ["Mn", "2a", 0.2581, 0.2478, 0.7504], ["Am", "2a", 0.5135, 0.3004, 0.5008], ["Ti", "2a", 0.7572, 0.2464, 0.2482], ["O", "2a", 0.0908, 0.2242, 0.505], ["O", "2a", 0.422, 0.2692, 0.9944], ["O", "2a", 0.5024, 0.0667, 0.2919], ["O", "2a", 0.5998, 0.4535, 0.7875], ["O", "2a", 0.9085, 0.0461, 0.7102], ["O", "2a", 1.0046, 0.4385, 0.2087]], "relaxed_in": "r²SCAN+U (U = 1.7 eV on Mn and 1.4 eV on Ti)", "starting_structure": "a guess, made by putting other elements into another crystal's structure, with its cell estimated from like compounds, by learned potentials and a fit to DFT's volumes"}, "values": {"sites": {"Ca": {"Vzz_1e21_V_per_m2": 2.53, "asymmetry": 0.89, "isotope": "43Ca", "quadrupole_coupling_size_MHz": 2.49, "highest_NQR_line_MHz": 0.488}, "Mn": {"Vzz_1e21_V_per_m2": 5.13, "asymmetry": 0.73, "Vzz_axis": "towards a neighbouring O", "isotope": "55Mn", "quadrupole_coupling_size_MHz": 40.9, "highest_NQR_line_MHz": 11.3}, "Am": {"Vzz_1e21_V_per_m2": null}, "Ti": {"Vzz_1e21_V_per_m2": -4.14, "asymmetry": 0.18, "isotope": "49Ti", "quadrupole_coupling_size_MHz": 24.7, "highest_NQR_line_MHz": 5.29}, "O1": {"Vzz_1e21_V_per_m2": 5.08, "asymmetry": 0.36, "isotope": "17O", "quadrupole_coupling_size_MHz": 3.14, "highest_NQR_line_MHz": 0.92}, "O2": {"Vzz_1e21_V_per_m2": 5.12, "asymmetry": 0.37, "isotope": "17O", "quadrupole_coupling_size_MHz": 3.17, "highest_NQR_line_MHz": 0.926}, "O3": {"Vzz_1e21_V_per_m2": 2.14, "asymmetry": 0.68, "isotope": "17O", "quadrupole_coupling_size_MHz": 1.33, "highest_NQR_line_MHz": 0.37}, "O4": {"Vzz_1e21_V_per_m2": -3.86, "asymmetry": 0.84, "isotope": "17O", "quadrupole_coupling_size_MHz": 2.39, "highest_NQR_line_MHz": 0.648}, "O5": {"Vzz_1e21_V_per_m2": 3.6, "asymmetry": 0.25, "isotope": "17O", "quadrupole_coupling_size_MHz": 2.23, "highest_NQR_line_MHz": 0.66}, "O6": {"Vzz_1e21_V_per_m2": -2.89, "asymmetry": 0.11, "isotope": "17O", "quadrupole_coupling_size_MHz": 1.79, "highest_NQR_line_MHz": 0.536}}}, "ground_state": {"method": "r²SCAN+U", "program": "dft", "energy_above_hull_meV_per_atom": 32, "magnetic_order": "ferrimagnetic", "kind_of_order_is_decided_in_this_method": false}, "notes_on_the_results": {"notes": ["In 10²¹ V/m², Vzz comes out as −27.0 (asymmetry 0.66) at Am. That isn't given as a value, since the f shell may be partly filled, and this calculation can't be relied on for which of its orbitals are filled.", "By Löwdin's projections, Mn's d orbitals hold 5.03 electrons, and dxy + dx²−y² − (dxz + dyz)/2 − dz² is +0.41, with z along the axis of Vzz. These counts move charge from anions to cations, so they compare only between sites with like neighbours, and to about 0.03 electron. A positive imbalance makes Vzz more positive, but uneven p orbitals, which aren't counted, often outweigh it.", "Where the asymmetry is near 1, Vzz's sign and axis say little.", "The remaining notes are on the crystal's structure and ground state.", "The magnetic order is undecided, since the lowest states are too close to rank with confidence.", "The gap depends on the order: in r²SCAN+U and on the same k-points, another state, with opposed spins and no net moment, has a gap that is 0.35 eV wider.", "The electrons with a U may settle in several states, and this is the lowest that a search found in this cell."]}, "run_times": {"this_property": ["r²SCAN+U single point with electric field gradients (20 atoms, 420 k-points, spin-polarised): 5.4 min on 16 vCPUs (Intel Xeon).", "r²SCAN+U single point (20 atoms, 420 k-points, spin-polarised): 3.6 min on 16 vCPUs (Intel Xeon).", "Together these used 2.4 vCPU-hours."]}}